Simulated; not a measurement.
{"formula": "CuGaAl", "space_group": "P4/nmm", "property": "optical response and colour of a metal", "method": {"name": "r²SCAN", "program": "dft", "known_error": "In our tests on 21 metals, its reflectance near 633 nm missed the measured one by 4 percentage points in the median, but by 19 to 28 in copper, TiN and AuAl₂, and in an earlier test by 38 in VN."}, "notes": ["The spectrum is that of independent particles, without local fields or spin–orbit coupling. The free electrons' damping isn't calculated, but taken as 0.1 eV. The transitions between bands are smeared by 0.1 eV, and their lifetimes, which would smooth peaks and dips, are left out.", "A reflectance is a flat surface's at normal incidence, and the colour is that of its mirror reflection in daylight. They and ε are means over polarisations. The film is free-standing and has that mean ε, and the sunlight is AM1.5G. The sphere is far smaller than the wavelength, and a value for a range is a mean over photon energy. The dip is the lowest clear local minimum from 390 to 750 nm, and its place is only rough.", "r²SCAN puts the filled d bands of Cu too high, so any transitions from them begin too low, in a true metal by some tenths of an eV.", "The lowest plasmon is taken as the first energy at which ε₁ rises through zero with an ε₂ under 2, or under 5 if that zero is sharp. The strongest peak of energy loss can lie far higher. Over 8 eV ε₁ often grazes zero, so the plasmon can be many eV wide, and another zero could have counted. Its energy hasn't been tested against measurement."], "structure": {"origin_choice": 2, "cell": {"a": 4.076, "c": 5.671}, "sites": [["Cu", "2c", 0.25, 0.25, 0.2527], ["Ga", "2a", 0.75, 0.25, 0], ["Al", "2b", 0.75, 0.25, 0.5]], "relaxed_in": "r²SCAN", "starting_structure": "a calculated one from the Open Quantum Materials Database"}, "values": {"unscreened_plasma_energy_of_free_electrons_eV": 8.02, "least_unscreened_plasma_energy_over_polarisations_eV": 7.68, "polarisation_of_plasmon_and_onset": "none, as they are those of the mean ε", "lowest_plasmon_eV": 14.97, "interband_onset_eV": null, "reflectance_percent": {"450 nm": 72, "550 nm": 51, "633 nm": 45, "650 nm": 48}, "permittivity_at_633_nm": {"ε1": -0.25, "ε2": 12}, "dip_in_reflectance": {"wavelength_nm": 600, "reflectance_percent": 43}, "interband_ε2": {"0.5 eV": 67, "0.75 eV": 34, "1 eV": 14, "1.25 eV": 9.9, "1.5 eV": 9.0, "2 eV": 12, "3 eV": 18, "5 eV": 5.5}, "plasmonic_quality_−ε1/ε2_at_633_nm": 0.02, "colour_CIELAB": {"L*": 77, "a*": -1, "b*": -18, "C*": 18}, "sunlight_absorbed_by_an_opaque_piece_percent": 27, "daylight_through_a_10_nm_film_percent": 22, "width_of_hyperbolic_range_eV": 0.0, "absorption_of_a_small_sphere_in_water_um2_per_um3": {"400 to 700 nm": 10, "700 to 1350 nm": 4.2}, "mean_interband_ε2_from_800_to_2500_nm": 23}, "ground_state": {"method": "r²SCAN", "program": "dft", "energy_above_hull_meV_per_atom": 12, "magnetic_order": "none"}, "notes_on_the_results": {"notes": ["The free electrons' plasma energy is 8.02 eV (8.2 across c and 7.7 along c). The mean ε₁ first rises through zero at 1.97 eV, but with an ε₂ of 12 that is too damped to count as a plasmon. The lowest zero that is sharp, or has little loss, is the plasmon at 14.97 eV.", "Up to 8 eV, the mean ε₂ of the transitions between bands has a local peak of 38 at 2.6 eV. It is already over 1 at 0.3 eV, the lowest energy that is looked at, so no onset is given. A clear window, in which it stays under 1 just above the plasmon, is looked for only where the plasmon lies under 5 eV.", "At 633 nm, by axis, ε is −0.82 + 12i across c and 0.89 + 11i along c. Depending on the polarisation, it reflects 47% across c and 42% along c, a contrast of 5 points.", "Between 0.5 and 5 eV, a small sphere of it in water absorbs with its most prominent peak at 1.87 eV, where its cross-section for each volume is 18 μm² per μm³ and ε is −2.2 + 10i for the polarisation that absorbs most. By 5 eV that cross-section has risen further, to 83. The sphere's plasmon needs ε₁ near −3.5 and a small ε₂.", "From 2.46 eV to 2.56 eV, ε₁ is negative for one polarisation and positive for another. But to count as hyperbolic it has to be larger in size than ε₂ in both, and no such range is 0.05 eV wide. Within that stretch it comes nearest at 2.51 eV, where ε is −4.7 + 37i across c and 5.0 + 40i along c.", "The remaining notes are on the crystal's structure and ground state.", "The crystal lies 12 meV per atom above another structure of this formula, one from Alexandria in space group F-43m."]}, "run_times": {"this_property": ["r²SCAN single point with independent-particle optics (6 atoms, 640 k-points, 320-point k-mesh for the optics, 65 bands, k·p interpolation between the k-points): 21 s on 4 vCPUs (AMD EPYC)."]}}